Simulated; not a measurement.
{"formula": "ZrSi2O6", "space_group": "C2/c", "property": "point defect", "of": {"defect": "Cl on O's site", "site": ["O", "8f", 0.1447, 0.2553, 0.2124]}, "method": {"name": "HSE06 supercell at one k-point, with the atoms held where r²SCAN left them after a search in PBEsol, and corrected for its size", "program": "VASP 6.6.1, with our DFT code for the band gap and the permittivities, and pydefect 0.10.1 for the correction"}, "notes": ["The remaining notes are on the crystal's structure and ground state.", "The gap in r²SCAN is typically 20 to 30% too narrow, by our tests."], "caution": "Some of these results are doubtful; see the notes after them.", "values": {"host_band_gap_eV": 6.79, "stable_charges": [1, 0, -1], "further_charges_may_be_stable": true, "transition_levels": [{"charges": "+1/0", "above_valence_band_eV": 5.24, "below_conduction_band_eV": 1.54}, {"charges": "0/-1", "above_valence_band_eV": 5.63, "below_conduction_band_eV": 1.16}]}, "structure": {"cell": {"a": 9.901, "b": 9.202, "c": 5.373, "beta": 109.2}, "sites": [["Zr", "4e", 0, 0.1175, 0.25], ["Si", "8f", 0.2011, 0.4208, 0.2432], ["O", "8f", 0.1228, 0.0643, 0.6418], ["O", "8f", 0.1447, 0.2553, 0.2124], ["O", "8f", 0.1442, 0.4998, 0.9595]], "relaxed_in": "r²SCAN", "starting_structure": "a calculated one from the Alexandria database"}, "ground_state": {"method": "r²SCAN", "program": "our DFT code", "energy_above_hull_meV_per_atom": 58, "magnetic_order": "none"}, "notes_on_the_results": {"notes": ["Charges from +1 to −3 were calculated, in a supercell of 72 atoms whose images lie 9.9 Å apart. There, at one mean-value k-point, away from Γ, VASP relaxed 25 defect structures with PBEsol, and then, with r²SCAN, the best at each charge that the defect held. A relaxation stops, often at its first step in the second functional, once it is predicted to gain under 4 meV more in the first or 8 meV in the second, and that gain is counted. One that runs out of steps may have up to 50 meV left. The size correction (after Kumagai and Oba) uses a static permittivity of 6.6 to 8.1 by axis. Of three sites it is on the one that is lowest at a charge of +1, by 0.40 and 0.72 eV in PBEsol. Its other charges were started only there, and on another site its levels may differ.", "VASP then ran HSE06 on four of the defect's structures and on the perfect cell, with the atoms held. Those are the states that were stable in r²SCAN or might become so, and the hybrid hasn't tested any other charge. The valence-band top is the perfect cell's highest level, moved by r²SCAN's step from its k-point to the true top, and the gap of 6.8 eV is HSE06's by our DFT code.", "The study in r²SCAN has these doubts. A charge more negative than −1 would be unusual for this defect, and isn't counted. Its last electrons may be trapped on the host's atoms beside it. By this method an electron also traps itself in the perfect crystal, by 0.96 eV, so no more than the rest of its depth binds it to the defect. Whether a charge more negative than −1 is stable isn't known, since that turns on an energy that this method can't give. The hybrid ran only on its structures, so a level beside a charge of −2 isn't settled here either.", "As the Fermi level rises through the gap, the defect's charge seems to go from +1 to 0, then −1, then −2. (+1/0) lies 5.24 eV above the valence-band top and 1.54 eV below the conduction-band bottom. (0/−1) lies 5.63 eV above the valence-band top and 1.16 eV below the conduction-band bottom. (−1/−2) isn't settled, and came out 6.46 eV above the valence-band top and 0.32 eV below the conduction-band bottom.", "Counting from the valence-band top, the study from r²SCAN's energies, in the same gap, has (+1/0) at 4.64 eV; (0/−1) unsettled at 6.13 eV; (−1/−2) at 6.43 eV. That study's energy at a charge of 0 isn't plain r²SCAN's, whose self-interaction tends to spread a carrier. The trapped electron's energy is taken from its orbital, as calculated in the same structure without that carrier. Not all of that study's levels are settled.", "At a charge of +1, it has 1 Si at 2.07 Å and 1 Zr at 2.56 Å, where O had 1 Si at 1.61 Å and 1 Zr at 1.97 Å, and lies 0.6 Å off the site. At a charge of 0, with one unpaired electron and 74% of the atoms' spin on one Zr, it has 1 Si at 2.06 Å and 1 Zr at 2.59 Å, where O had 1 Si at 1.61 Å and 1 Zr at 1.97 Å, and lies 0.6 Å off the site. At a charge of −1, it has 1 Zr at 2.47 Å, 5 O at 2.64 to 2.93 Å and 1 Si at 2.79 Å, where O had 1 Si at 1.61 Å, 1 Zr at 1.97 Å and 1 O at 2.63 Å, and lies 2.1 Å off the site. At a charge of −2, with one unpaired electron and 89% of the atoms' spin on one Zr, it has 2 Zr at 2.59 to 2.90 Å, 6 O at 2.67 to 3.14 Å and 1 Si at 2.89 Å, where O had 1 Si at 1.61 Å, 1 Zr at 1.97 Å and 1 O at 2.63 Å, and lies 2.3 Å off the site.", "With self-interaction taken out, the study in r²SCAN traps an electron 2.15 eV from the conduction-band bottom, at a charge of 0. Methods can differ by half an eV or more on such a carrier, even on one structure.", "At a charge of −1 and −2 it has moved so far that it is really an interstitial beside a vacancy. Only the nearest neighbours are listed, so longer bonds may be left out.", "In the study in r²SCAN, the last electron at a charge of −1 is bound hardly more deeply, if at all, than one that traps itself in the perfect crystal, which gains 0.96 eV with its self-interaction avoided. So it may belong or pass to the host, and that charge may not be stable. HSE06 often makes so wide a gap too narrow, by a few tenths of an eV or, in the widest, by over 2 eV, so levels may lie further from one edge or both than is given, and one just inside the true gap may be missed."], "on_the_method": {"known_error": "Twenty donors' levels were 0.13 eV from measured ones on average, but the eight deeper than 0.1 eV were 0.3 off and the worst 1.2."}}, "run_times": {"this_property": ["Our DFT code, r²SCAN single point (18 atoms, 45 k-points): 8 s on 4 vCPUs (Intel Xeon 6975P-C).", "Our DFT code, HSE06 single point with band energies (18 atoms, 24 k-points, bands at 3 k-points): 52 s on 16 vCPUs (Intel Xeon).", "Our DFT code, r²SCAN single point with band energies (18 atoms, 90 k-points, bands at 4 k-points): 53 s on 4 vCPUs (AMD EPYC 7R43).", "Our DFT code, r²SCAN DFPT Γ-point phonons, permittivity and Born charges with their ground state (18 atoms, 45 k-points, further k-points of its own for the field's response): 26 s on 16 vCPUs (AMD EPYC).", "pydefect, finite-size charge corrections, 33 runs: 2 to 4 s each on 4 vCPUs, summing to 86 s.", "Its runs, timed or not, include those on the perfect crystal, and the semilocal search for the defect's structures."]}}